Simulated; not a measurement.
{"formula": "Ca2HfTiAs4", "space_group": "P2/m", "property": "band gap", "method": {"name": "HSE06, without phonons or spin–orbit coupling", "program": "dft", "known_error": "In our tests HSE06 closed several narrow gaps, of up to 0.3 eV, and an optical one of 0.75 eV. A zero can also be false where the real crystal has a lower symmetry."}, "values": {"band_gap_eV": 0.0}, "structure": {"cell": {"a": 6.728, "b": 3.886, "c": 7.099, "beta": 108.43}, "sites": [["Ca", "1a", 0, 0, 0], ["Ca", "1e", 0.5, 0.5, 0], ["Hf", "1f", 0, 0.5, 0.5], ["Ti", "1g", 0.5, 0, 0.5], ["As", "2m", 0.2466, 0, 0.721], ["As", "2n", 0.2677, 0.5, 0.2838]], "relaxed_in": "r²SCAN", "starting_structure": "a calculated one from the Alexandria database"}, "ground_state": {"method": "r²SCAN", "program": "dft", "energy_above_hull_meV_per_atom": 8, "band_gap_eV": 0.0, "band_gap_with_spin_orbit_eV": 0.0, "magnetic_order": "none"}, "run_times": {"this_property": ["HSE06 single point with band energies (8 atoms, 96 k-points, bands at 7 k-points): 27 s on 16 vCPUs (AMD EPYC)."]}}